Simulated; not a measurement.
{"step": "Rh(acac)(CO)2* → Rh(acac)(CO)* + CO*", "covered_by": "O*, 14 in the cell, or 7.9 a nm²", "abbreviations": {"acac": "acetylacetonate, C5H7O2"}, "face": "Rh(211)", "about": "Part of a network of reactions for the thermal atomic layer deposition of Rh on itself. The slab was cut from the crystal at rev-vdW-DF2's lattice (a = 3.811 Å), and is 8.4 Å thick, with its lowest 50% of atoms held. It has (111) terraces three atoms wide, between (100) steps. In rev-vdW-DF2's tests of this slab with Cl, CO and an adatom, a finer k-mesh than the energies' moved an energy of adsorption by up to 0.02 eV (1.3%), a wider cell (where the site was the same) by 0.006 eV (0.4%), and more held layers by 0.03 eV (1.7%), where the percentages are of those energies' mean size. The clean slab has no moment in rev-vdW-DF2, but r²SCAN+rVV10 has a magnetic state that is 2 meV an atom lower, which isn't used.", "method": "Plane-wave PAW DFT in our DFT code. rev-vdW-DF2 made the structures and vibrations, from starts that learned potentials proposed, and r²SCAN+rVV10, optB88-vdW and RPBE are single points on those structures. optB88-vdW is close kin to rev-vdW-DF2, so their agreement shows little. RPBE has no dispersion, so it binds large fragments too weakly, to the slab and to each other. A star marks what is adsorbed. Energies are electronic, with no zero-point energy unless they say so. PET-MAD ran with D3 dispersion. The slab is Rh120, with its lowest 60 atoms held, in a cell of 1.78 nm² by 27.5 Å, with a dipole correction. Its k-mesh is 2×2 shifted for structures and 2×2 shifted for energies, which are extrapolated from a Gaussian smearing of 0.2 eV. Each energy had a search for lower electronic states. rev-vdW-DF2's also tested for a magnet, and the other methods have spin only where it found one. In a bond or a structure the slab's atoms are marked (s) and the layer's (l), and z is from the slab's highest atom under the layer alone. Atoms count as bonded within 1.22 times the sum of their covalent radii plus 0.1 Å, and hollows of different stacking aren't told apart. Wavenumbers are with the slab held still, so by the reduced mass the stretch of a bond to one of its atoms is too low, by up to about half where that atom is much the lighter. The layer is held still too, so the stretch of a heavy atom's bond to one of its light atoms can be several times too low. The layer's copies are spectators, and whatever the equation names is added to them. Every structure has that same count, which stay whole on the slab but are arranged anew, and its energy is taken against the layer alone, as its own search arranged it, which needn't be the lowest way. What is added can squeeze the spectators into the rest of a small cell, which can cost more than on a wide face at this coverage. Only a metal atom that is added, bare or in a complex, may bond to spectators, and not if one of its ligands is their like. Any other bond to one counts as another species, and so as another step. Whether such a layer would form, or last at a process's temperature, isn't tested here. Each reactant and product is at its lowest found, in a cell of its own with the whole layer. But Rh(acac)(CO)2* was sought by landing the free molecule, so a lower form may lie behind a barrier. A path may pass through such a form, and the values still count from the given one.", "the_layer_alone_in_rev-vdW-DF2": {"copies_by_their_bonds": {"O to 3 Rh": 13, "O to 2 Rh": 1}}, "search": "The learned potential PET-MAD began 18 scans and 40 guesses with the bonds half made, tried tops in 80 further arrangements of the spectators, and refined the lowest. DFT tried 3 of its lowest paths, and a lower one may exist. Moves between sites, of the spectators too, are taken to be faster than the step.", "known_errors": ["Against 15 barriers of small molecules on Ru, Rh, Ir and NiAl, derived from measurements (three are those of functionals that match molecular beams, one of them RPBE), the mean absolute error was 0.41 eV (46% of the mean size) in rev-vdW-DF2, 0.50 (55%) in r²SCAN+rVV10, 0.35 (39%) in optB88-vdW and 0.16 (18%) in RPBE. On average rev-vdW-DF2 put the 7 from the gas 0.56 eV (77%) too low, the 5 splittings on the surface 0.29 eV (31%) too low and the 3 recombinations 0.28 eV (22%) too high. In rev-vdW-DF2, 29 differences between them of over 0.2 eV (0.87 on average) were 58% off, and 86% had the right sign. So rev-vdW-DF2 missed our pass mark (0.2 eV and 25%, with differences under 50% off and 85% right in sign). RPBE met it. Trends between faces are barely tested. No measured case had a halogen, a precursor or a large ligand, or was on Mo or a silicide.", "In all 26 whole reactions that were checked against tabulated enthalpies (of metal halides, carbonyls and RuO₄), all four methods put the way from the gaseous precursor to the film too far uphill, by a mean 1.6 to 1.9 eV a molecule (47% to 57% of the mean size). Their spread doesn't show this error, and how it's shared among the steps is unknown.", "That check is of clean faces. Among spectators only two values were checked, water's binding among O on Ru and CO's barrier to burning among O on Rh (with 0.44 of a layer, against the measured 0.5), and the mean absolute error was 0.18 eV (20% of the mean size) in rev-vdW-DF2, 0.33 (37%) in r²SCAN+rVV10, 0.18 (21%) in optB88-vdW and 0.27 (30%) in RPBE. These are too few for a pass.", "A lower arrangement may exist. A fragment that is no step's reactant has seldom had such a start.", "Of 161 random states and tops on covered faces, a search twice as long from another seed found one lower by over 0.1 eV for 29 (18%), by 1.12 eV at most, and only a higher one for 25. It found one for 1 of the 2 that had none.", "In 14 random cases with no spin in the narrower cells, VASP's r²SCAN+rVV10 gave the saddles' heights over their two ends within 0.008 eV of this program's on average (1.0% of their mean size), and 0.04 eV at worst."], "outcome": "The top is a saddle that was converged on DFT's forces, with a negative curvature along its mode. DFT relaxations from its two sides gave the structures before and after it. Those could stop at 0.05 eV/Å, so either may be a shelf and no true minimum.", "top_above_the_reactants_eV": {"covered": {"rev-vdW-DF2": 0.87, "r²SCAN+rVV10": 0.56, "optB88-vdW": 1.07, "RPBE": 2.09, "range": "1.53 eV, 133% of their mean size (0.51 eV without RPBE)"}, "clean": {"rev-vdW-DF2": 0.12, "r²SCAN+rVV10": 0.13, "optB88-vdW": 0.11, "RPBE": 0.07}}, "top_above_the_free_molecule_eV": {"covered": {"rev-vdW-DF2": -0.69, "r²SCAN+rVV10": -1.46, "optB88-vdW": -0.79, "RPBE": 2.41, "range": "3.87 eV, 289% of their mean size (0.77 eV without RPBE)", "signs": "differ, but only by RPBE's"}, "clean": {"rev-vdW-DF2": -4.0, "r²SCAN+rVV10": -4.64, "optB88-vdW": -3.97, "RPBE": -1.61}}, "rise_of_the_top_from_the_clean_face_eV": {"rev-vdW-DF2": 3.31, "r²SCAN+rVV10": 3.18, "optB88-vdW": 3.18, "RPBE": 4.02, "range": "0.84 eV, 25% of their mean size (0.13 eV without RPBE)", "signs": "agree"}, "entrance": "PET-MAD pressed the molecule through the layer onto the slab and lifted it off in several ways, and DFT relaxed only the highest point of the lowest one or two, with the height of its centre held and springs that keep its bonds from stretching far, which can raise it. A point whose layer then moved by over 0.8 Å is passed over, so the easiest way in may be lower. It lay 2.2 Å from the slab, and at -1.21 eV against the free molecule in rev-vdW-DF2. So no clear barrier over the gas was seen, but the potential may hide one further in. The layer moved by up to 0.5 Å in that relaxation, so a point further in may lie higher.", "rates": {"about": "By transition-state theory, at kT/h over the highest in free energy of the top and the two sides, with no tunnelling, diffusion or count of equivalent paths. Where two fragments meet, a constant is per site, and is to be multiplied by both coverages. The adsorbate's atoms vibrate harmonically on a rigid slab, with imaginary modes and those under 50 cm⁻¹ raised to that, which understates the entropy of what is loosely bound. They leave out the layer's own vibrations and the entropy of its arrangements. The products apart have no energy here, so no rise to them is counted.", "°C": [200, 300, 400], "forward": {"rev-vdW-DF2_zero_point_change_to_the_top_eV": -0.09, "rev-vdW-DF2_prefactor_over_the_top_at_300_°C_per_s": "4.9e+11", "log10_rate_constant_per_s": {"rev-vdW-DF2": [3.3, 4.8, 5.9], "r²SCAN+rVV10": [6.6, 7.5, 8.2], "optB88-vdW": [1.2, 3.0, 4.4], "RPBE": [-9.7, -5.9, -3.3], "range": [16.3, 13.4, 11.5], "range_without_RPBE": [5.4, 4.5, 3.8]}}, "from_the_gas": {"about": "Of an ideal gas that is trapped at every collision, and then either leaves or takes this step, on 15 sites a nm². It assumes a free way to where the path begins, which may be a ready hole in the layer, so the real chance may be orders of magnitude lower.", "collisions_per_site_and_s_at_10_Pa": [5000.0, 4600.0, 4200.0], "log10_chance_per_collision_if_the_way_in_is_free": {"rev-vdW-DF2": [-0.2, -1.0, -1.8], "r²SCAN+rVV10": [0.0, 0.0, 0.0], "optB88-vdW": [0.0, -0.4, -1.1], "RPBE": [-32.8, -28.3, -25.1], "range": [32.8, 28.3, 25.1], "range_without_RPBE": [0.2, 1.0, 1.8]}}}, "in_rev-vdW-DF2": {"apart": {"Rh(acac)(CO)2*": "Rh to 1 Rh; C to 1 Rh"}, "along_the_path": {"before": {"eV_against_the_top_on_the_structures_mesh": -0.52, "parting_Rh1–C16_Å": 2.0, "bonded": "Rh to 4 Rh; C to 1 Rh (×3)"}, "top": {"eV_against_the_top_on_the_structures_mesh": 0.0, "parting_Rh1–C16_Å": 2.88, "bonded": "Rh to 4 Rh; C to 1 Rh (×2); C to 2 Rh"}, "after": {"eV_against_the_top_on_the_structures_mesh": -0.47, "parting_Rh1–C16_Å": 3.81, "bonded": "Rh to 6 Rh; C to 1 Rh (×2); C to 2 Rh"}}, "at_the_top": {"bonds_to_the_slab_Å": {"Rh1–Rh(s)": [2.58, 2.71, 2.76, 2.99], "C8–Rh(s)": [2.23], "C16–Rh(s)": [1.98, 2.04], "C18–Rh(s)": [2.0]}, "own_bonds_Å": {"C2–C6": 1.5, "Rh1–O7": 2.12, "C6–O7": 1.27, "C6–C8": 1.47, "C8–C10": 1.45, "C10–C11": 1.5, "Rh1–O15": 2.05, "C10–O15": 1.27, "C16–O17": 1.18, "Rh1–C18": 2.02, "C18–O19": 1.17}, "bader_charge_e": -0.07, "bader_charges_e": {"Rh1": 0.57, "C2": 0.02, "C6": 0.8, "O7": -1.04, "C8": -0.12, "C10": 0.78, "C11": 0.01, "O15": -1.02, "C16": 0.79, "O17": -1.07, "C18": 0.88, "O19": -1.06}, "work_function_eV": {"the_layer_alone": 5.82, "with_it": 5.2}, "wavenumbers_cm-1": "60i 47 85 91 92 109 113 117 134 139 157 178 201 212 215 236 239 282 325 331 346 383 392 428 435 450 508 565 604 667 847 897 943 975 984 994 1005 1153 1211 1328 1337 1348 1392 1400 1418 1421 1460 1490 1781 1837 2935 2945 3000 3008 3028 3055 3071", "to_the_nearest_spectators_Å": ["H12–O(l) 2.31", "C8–O(l) 2.93", "C6–O(l) 3.00"], "structure_Å": "Rh1 0.00 0.00 0.76; C2 -3.50 0.29 3.24; H3 -3.39 0.67 4.27; H4 -4.38 0.79 2.80; H5 -3.64 -0.79 3.27; C6 -2.27 0.64 2.46; O7 -1.37 -0.25 2.35; C8 -2.12 2.02 1.99; H9 -2.83 2.69 2.48; C10 -0.75 2.52 1.99; C11 -0.48 3.88 2.56; H12 0.53 4.22 2.29; H13 -0.56 3.83 3.65; H14 -1.22 4.61 2.20; O15 0.25 1.84 1.63; C16 -0.02 -2.87 0.49; O17 0.58 -3.26 1.44; C18 1.84 -0.69 1.20; O19 2.36 -0.87 2.23; Rh(s) -0.31 0.22 -1.80; Rh(s) 1.55 1.87 -0.98; Rh(s) 2.18 -0.72 -0.77; Rh(s) -2.49 -0.08 -0.32; Rh(s) -2.77 2.47 -0.09; Rh(s) 0.29 -2.44 -1.47; Rh(s) -1.92 -2.64 0.00; O(l) 2.25 4.55 0.78; O(l) -4.07 3.76 0.68; O(l) -3.43 -1.49 0.70"}}, "notes": ["Rh(acac)(CO)2* is bound differently on the clean face (Rh to 5 Rh; C to 1 Rh (×4); O to 1 Rh), so the two faces' values are of unlike states.", "The two faces' tops are bound in unlike ways, so their difference includes a change of path.", "In RPBE the reactant lies above the free molecule at this structure, so barriers and rates from that state mean little there."], "doubts": ["Some of these results are doubtful; see the notes after them."], "notes_on_the_results": {"doubts": ["Rh(acac)(CO)2*, with the layer, moves an atom of the slab by about 0.8 Å, so it doesn't simply lie on the face as that was cut.", "In rev-vdW-DF2 1 of 4 starts of Rh(acac)(CO)2* on the clean face didn't stay as they were. The lowest of those became Rh(CO)2* + acac*, 0.12 eV above the given state, which may be short-lived."]}, "run_times": ["a search for a fragment's layers with the learned potential PET-MAD (160 atoms): 5,590 s on 16 vCPUs (Intel Xeon).", "anneals by molecular dynamics, and relaxations with a learned potential, and not DFT (134 atoms): 45 s on one shared H100.", "relaxations with a learned potential, and not DFT (134 atoms): 1 s on one shared H100.", "rev-vdW-DF2 relaxation of a slab in our DFT code, 4 runs (134 atoms): 206 to 1,100 s each on 16 vCPUs (AMD EPYC, Intel Xeon).", "rev-vdW-DF2 single point on a slab in our DFT code, with a search for lower electronic states, 4 runs (134 to 153 atoms): 84 to 659 s each on 16 vCPUs (AMD EPYC).", "a search for a fragment's poses with the learned potential PET-MAD (139 atoms): 3,002 s on 16 vCPUs (Intel Xeon).", "a search for a step's saddles with the learned potential PET-MAD, 2 runs (139 to 153 atoms): 1,071 to 3,105 s each on 16 vCPUs (AMD EPYC).", "a search for a fragment's poses among spectators with the learned potential PET-MAD (153 atoms): 3,006 s on 16 vCPUs (Intel Xeon).", "rev-vdW-DF2 search for a saddle and its ends in our DFT code, with the learned potential PET-MAD choosing the steps (153 atoms): 6,143 s on 16 vCPUs (Intel Xeon).", "r²SCAN+rVV10 single point on a slab in our DFT code, with a search for lower electronic states, 2 runs (134 to 153 atoms): 575 to 945 s each on 16 vCPUs (AMD EPYC, Intel Xeon).", "optB88-vdW single point on a slab in our DFT code, with a search for lower electronic states, 2 runs (134 to 153 atoms): 98 to 113 s each on 16 vCPUs (AMD EPYC).", "RPBE single point on a slab in our DFT code, with a search for lower electronic states, 2 runs (134 to 153 atoms): 69 to 117 s each on 16 vCPUs (AMD EPYC).", "rev-vdW-DF2 force constants of an adsorbate by finite differences in our DFT code, 4 runs (153 atoms): 1,749 to 2,033 s each on 16 vCPUs (AMD EPYC, Intel Xeon)."]}